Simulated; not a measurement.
{"formula": "Mg2Ni3P", "space_group": "P6_3/mmc", "property": "Bader charges", "method": {"name": "r²SCAN, with Bader's analysis of the density", "program": "our DFT code", "known_error": "In our tests on over 100 crystals, our DFT code's and VASP's mean charges of an element differed by 0.01 e in the median, and by about 0.3 e at most, in perchlorates, where our DFT code's match a calculation with all the electrons."}, "notes": ["A Bader charge is not an oxidation state: in a salt it's usually smaller, and in an alloy it also counts how the atoms share the space.", "Our own script averages the atoms' charges, and gives any maximum of the density on a bond between two like atoms of a non-metal or metalloid to those atoms.", "Electrons between the atoms, as in an electride, count as an atom's unless the density has a maximum there."], "structure": {"cell": {"a": 4.914, "c": 7.234}, "sites": [["Mg", "4f", "1/3", "2/3", 0.0615], ["Ni", "6h", 0.8327, 0.6654, 0.25], ["P", "2a", 0, 0, 0]], "relaxed_in": "r²SCAN", "starting_structure": "a calculated one from the Open Quantum Materials Database"}, "values": {"mean_charges_e": {"Mg": 1.6, "Ni": -0.75, "P": -0.95}, "mean_basin_volumes_Å3": {"Mg": 5.4, "Ni": 15.8, "P": 17.5}}, "ground_state": {"method": "r²SCAN", "program": "our DFT code", "energy_above_hull_meV_per_atom": 0, "magnetic_order": "none"}, "run_times": {"this_property": ["Our DFT code, r²SCAN single point with Bader charges (12 atoms, 700 k-points): 33 s on 4 vCPUs (AMD EPYC)."]}}